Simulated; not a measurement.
{"formula": "Cs3Ho3NpS8", "space_group": "R-3m", "property": "refractive index and optical absorption", "method": {"name": "r²SCAN+rVV10 by independent particles, moved to HSE06's gap, without excitons, local fields, phonons or spin–orbit coupling", "program": "our DFT code", "known_error": "We have no test on magnets or with 4f electrons held in the core, and in our tests on 54 other crystals with direct gaps over 1.2 eV, it missed the refractive index measured below the gap by 3% on average."}, "notes": ["Spin–orbit coupling, which is left out, splits a partly filled f shell, and may change the gap and this spectrum markedly.", "The onsets share the error of HSE06's gap. We have no test on such magnets, and in our tests on four magnetic dioxides of actinides HSE06 missed the measured gap by 0.3 eV on average.", "Coordinates of k are in the reciprocal axes of the conventional cell.", "The remaining notes are on the crystal's structure and ground state.", "Ho is calculated as trivalent, with its 4f electrons held in the core, so their moment and levels are left out. Its PAW file is pslibrary's, regenerated with an added f projector that was set by agreement with VASP.", "A partly filled 5f shell has several states in r²SCAN, and a calculation can end in one that is up to 0.1 eV per atom above the lowest, with another gap and another ranking of the magnetic orders.", "The ground state's moments on neptunium are the spins alone, without the orbital moments that spin–orbit coupling brings. The real moments on neptunium, and their order, may be quite different, or they may vanish.", "r²SCAN puts the filled 5f levels of neptunium too high and the empty ones too low, so the real gap may be much wider than r²SCAN's.", "r²SCAN+rVV10 can choose the wrong magnetic order, or give one to a crystal that really has none."], "caution": "The crystal's structure or ground state is in some doubt; see the notes after the results.", "values": {"refractive_index_at_long_wavelengths": 2.1, "electronic_permittivity": 4.42, "refractive_index_at_589_nm": 2.19, "refractive_index_at_589_nm_by_polarisation": {"across c": 2.23, "along c": 2.09}, "birefringence_at_long_wavelengths": 0.105, "birefringence_at_589_nm": 0.135, "abbe_number": 16, "onset_of_direct_absorption_at_1_per_μm_eV": 2.96, "onset_above_band_gap_eV": 0.13, "onset_of_direct_absorption_at_10_per_μm_eV": 3.87, "direct_absorption_at_589_nm_per_μm": 0, "efficiency_of_an_ideal_solar_cell_0.5_μm_thick_by_direct_absorption_percent": 4.2}, "structure": {"cell": {"a": 7.999, "c": 24.388}, "sites": [["Cs", "9d", 0.5, 0, 0.5], ["Ho", "9e", 0.5, 0, 0], ["Np", "3a", 0, 0, 0], ["S", "6c", 0, 0, 0.2735], ["S", "18h", 0.1651, 0.8349, 0.0596]], "relaxed_in": "r²SCAN+rVV10", "starting_structure": "a calculated one from the Alexandria database"}, "ground_state": {"method": "r²SCAN+rVV10", "program": "our DFT code", "energy_above_hull_meV_per_atom": 0, "magnetic_order_without_4f_moments": "ferromagnetic", "kind_of_order_is_decided_in_this_method": false}, "notes_on_the_results": {"notes": ["Every transition is moved up by 1.30 eV, which makes the least direct gap 2.85 eV, as in HSE06. The band gap in HSE06 is 2.83 eV, and without a phonon or the flip of a spin nothing is absorbed between the two.", "The transition across r²SCAN+rVV10's least direct gap, at the zone-boundary point k = (0, 0.5, 1), is forbidden or nearly so: its Kane energy 2|p|²/m is under 0.01 eV. The first transition at that point whose mean Kane energy is 1 eV or more lies 1.96 eV higher.", "Some polarisation reaches 1 per μm at 2.93 eV, and each has done so by 3.46 eV. But they don't all reach it at once until 3.76 eV. By axis, it is first reached at 2.93 eV across c and 3.46 eV along c.", "Up to 10 eV, the mean ε₂, smoothed by 0.1 eV, has peaks of 0.27 at 3.1 eV, 4.7 at 5.6 eV and 6.8 at 8.8 eV.", "Sunlight (AM1.5G) offers 2.9 mA/cm² above the band gap of 2.83 eV, of which a film 500 nm thick on a mirror, with no reflection at its front, absorbs 1.8. With only the radiative loss of a perfect absorber with that gap, a film's efficiency would be 4.2%.", "In a magnet one shift for all transitions is crude, and those within an ion's own shell, which colour many such crystals, are missing. With Np, spin–orbit coupling could lower the edge by anything from almost nothing to about 1.2 eV, and no value from this spectrum is corrected for that. If p, d or f levels of Np form a band edge, spin–orbit coupling mixes them, which can brighten a weak or forbidden transition, though not one that parity forbids, and can shrink the spread between polarisations. The 4f electrons of Ho are held in the core, so every transition from or to them is missing, and the real crystal can absorb light below these onsets. r²SCAN+rVV10 misplaces the f levels of Np, so the transitions from or to them are unreliable.", "The remaining notes are on the crystal's structure and ground state.", "Its orders lie further apart than couplings of spins could put them, mostly by their fillings of the 5f orbitals, so the order is in doubt."]}, "run_times": {"this_property": ["Our DFT code, HSE06 single point with band energies, 2 runs (15 atoms, 16 k-points, bands at 4 k-points, spin-polarised): 6.4 to 8.5 min each on 16 vCPUs (Intel Xeon).", "Our DFT code, PBEsol+U single point, 2 runs (15 atoms, 9 k-points, spin-polarised): 18 s to 2.0 min each on 4 vCPUs (Intel Xeon).", "Our DFT code, PBEsol+U search for the lowest filling of the orbitals (15 atoms, 9 k-points, spin-polarised, light settings): 65 s on 4 vCPUs (Intel Xeon).", "Our DFT code, r²SCAN+rVV10 single point with independent-particle optics, 2 runs (15 atoms, 84 k-points, spin-polarised): 3.1 min (1 k-point for the optics, 56 empty bands) and 16 min (106 empty bands, k·p interpolation between the k-points) on 16 vCPUs (Intel Xeon).", "Together these used 9.3 vCPU-hours."]}}